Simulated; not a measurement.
{"formula": "CdAl2Br8", "space_group": "C2/m", "property": "spin–orbit splittings at the band edges", "method": {"name": "r²SCAN with spin–orbit coupling", "program": "dft", "known_error": "In our tests on 11 semiconductors with no atom heavier than tellurium, r²SCAN's split-off energies were typically 5% under the measured ones (in Carrier and Wei, arXiv:cond-mat/0403409), while its gaps are usually too narrow, and its spin splittings have had only one test against measurement (Sakano et al., arXiv:1205.3005)."}, "notes": ["The bands, and so the gap, were made self-consistent with spin–orbit coupling, with no atom moved.", "The crystal has an inversion, which with time reversal keeps every level twofold, so no band's spins are split.", "The remaining notes are on the crystal's structure and ground state.", "The gap of a halide in r²SCAN+rVV10 is typically 25 to 35% too narrow, by our tests."], "caution": "The crystal's structure or ground state is in some doubt; see the notes after the results.", "structure": {"cell": {"a": 13.517, "b": 8.039, "c": 6.379, "beta": 93.79}, "sites": [["Cd", "2a", 0, 0, 0], ["Al", "4i", 0.1791, 0, 0.6281], ["Br", "4i", 0.1763, 0, 0.2633], ["Br", "4i", 0.3402, 0, 0.7486], ["Br", "8j", 0.0906, 0.2275, 0.75]], "relaxed_in": "r²SCAN+rVV10", "starting_structure": "a calculated one from the Alexandria database"}, "values": {"r²SCAN_gap_without_the_coupling_eV": 3.68, "r²SCAN_gap_with_the_coupling_eV": 3.64, "valence_top_at": "Γ", "conduction_bottom_at": "Γ", "valence_spin_splitting_meV": 0, "valence_spin_splitting_coefficient_α_eV_Å": 0, "conduction_spin_splitting_meV": 0, "conduction_spin_splitting_coefficient_α_eV_Å": 0}, "ground_state": {"method": "r²SCAN+rVV10", "program": "dft", "energy_above_hull_meV_per_atom": 7, "magnetic_order": "none"}, "notes_on_the_results": {"notes": ["Without the coupling, neither edge is a threefold level that lies clear of the other bands, so no split-off energy is given.", "The remaining notes are on the crystal's structure and ground state.", "The crystal's relaxation moved far from the starting structure.", "The crystal lies 7 meV per atom above another structure of this formula, one from the Materials Project in space group Pc."]}, "run_times": {"this_property": ["r²SCAN single point, 2 runs (11 atoms): 11 s (30 k-points) and 25 s (120 k-points) on 4 vCPUs (Intel Xeon).", "r²SCAN single point with band energies (11 atoms, 30 k-points, bands at 67 k-points): 7 s on 16 vCPUs (AMD EPYC).", "r²SCAN single point with band energies (11 atoms, 30 k-points, bands at 5 k-points): 7 s on 4 vCPUs (Intel Xeon).", "r²SCAN+SOC single point with band energies (11 atoms, 30 k-points, with a search for the band edges over many further k-points): 10 s on 16 vCPUs (AMD EPYC).", "Together these used 7.4 vCPU-minutes."]}}